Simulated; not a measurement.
{"formula": "C16H16N2S2", "space_group": "P-1", "property": "effective masses", "method": {"name": "r²SCAN+rVV10 without spin–orbit coupling or phonons, as the bare bands' conductivity masses, averaged over each edge's carriers at 300 K", "program": "The DFT code and BoltzTraP2 26.3.1"}, "notes": ["A carrier's mass is the harmonic mean over directions.", "The distance to the next band is the least at one k-point, among the states within 0.1 eV of the edge.", "A density-of-states mass gives the effective density of states at 300 K, and can lie under the conductivity mass where a band isn't parabolic.", "Coordinates of k are in the reciprocal axes of the conventional cell.", "The remaining notes are on the crystal's structure and ground state.", "In a crystal of molecules, the gap in r²SCAN+rVV10 was typically 35 to 45% narrower than by G₀W₀ in our tests."], "values": {"electron_mass_mₑ": 9.1, "electron_masses_by_direction_mₑ": {"at 25° from the normal to the bc plane": 4.4, "at 19° from c": 18, "at 17° from [1−1−1]": 21}, "electron_density_of_states_mass_mₑ": 9.2, "effective_density_of_conduction_states_at_300_K_per_cm3": 6.9e+20, "conduction_bottom_at": "zone-boundary point k = (0.5, −0.5, 0)", "distance_to_the_next_conduction_band_eV": 0.0, "hole_mass_mₑ": 12, "hole_masses_by_direction_mₑ": {"at 16° from c": 7.7, "at 21° from the normal to the bc plane": 11, "at 4° from the normal to the ac plane": 34}, "hole_density_of_states_mass_mₑ": 9.3, "effective_density_of_valence_states_at_300_K_per_cm3": 7.1e+20, "valence_top_at": "Γ", "distance_to_the_next_valence_band_eV": 0.0}, "structure": {"cell": {"a": 8.583, "b": 9.204, "c": 10.257, "alpha": 106.85, "beta": 98.86, "gamma": 102.45}, "sites": [["C", "2i", 0.0219, 0.2835, 0.3524], ["C", "2i", 0.0553, 0.7052, 0.1662], ["C", "2i", 0.0996, 0.254, 0.8683], ["C", "2i", 0.1012, 0.1306, 0.9214], ["C", "2i", 0.15, 0.8001, 0.6586], ["C", "2i", 0.1855, 0.9254, 0.607], ["C", "2i", 0.201, 0.4386, 0.2451], ["C", "2i", 0.2175, 0.6109, 0.3277], ["C", "2i", 0.2469, 0.3426, 0.8551], ["C", "2i", 0.2475, 0.0976, 0.9626], ["C", "2i", 0.2792, 0.7498, 0.7151], ["C", "2i", 0.3462, 0.9986, 0.6118], ["C", "2i", 0.3932, 0.3098, 0.8969], ["C", "2i", 0.3938, 0.188, 0.9512], ["C", "2i", 0.4399, 0.8211, 0.7166], ["C", "2i", 0.4739, 0.9457, 0.6653], ["H", "2i", -0.0034, 0.6759, 0.3429], ["H", "2i", -0.0142, 0.0613, 0.9284], ["H", "2i", 0.0438, 0.6977, 0.8406], ["H", "2i", 0.086, 0.966, 0.5652], ["H", "2i", 0.2014, 0.4248, 0.136], ["H", "2i", 0.2252, 0.625, 0.4378], ["H", "2i", 0.2473, 0.4403, 0.8164], ["H", "2i", 0.2476, 0.0004, 1.0024], ["H", "2i", 0.2532, 0.6503, 0.7523], ["H", "2i", 0.3046, 0.4047, 0.2918], ["H", "2i", 0.3297, 0.6852, 0.3175], ["H", "2i", 0.3713, 0.098, 0.5743], ["H", "2i", 0.4003, -0.0024, 0.3314], ["H", "2i", 0.4613, 0.2212, 0.2426], ["H", "2i", 0.5078, 0.379, 0.8878], ["H", "2i", 0.5083, 0.1619, 0.9824], ["N", "2i", 0.0489, 0.3341, 0.2467], ["N", "2i", 0.0785, 0.6636, 0.2799], ["S", "2i", 0.1701, 0.3158, 0.4938], ["S", "2i", 0.1903, 0.7086, 0.0638]], "relaxed_in": "r²SCAN+rVV10", "starting_structure": "a measured one from the Crystallography Open Database"}, "ground_state": {"method": "r²SCAN+rVV10", "program": "dft", "energy_above_hull_meV_per_atom": 161, "magnetic_order": "none"}, "notes_on_the_results": {"notes": ["The remaining notes are on the crystal's structure and ground state.", "Its volume ends 6% smaller than in the measured structure from which it began. The calculation leaves out thermal and zero-point expansion."], "on_the_method": {"known_error": "We have no test on crystals of molecules or on bands as narrow as its electrons' and holes', whose masses depend strongly on the functional, and whose real carriers often hop as small polarons."}}, "run_times": {"this_property": ["r²SCAN+rVV10 single point with band energies, 6 runs (72 atoms, 18 k-points): from 11 s (bands at 1 k-point) to 1.9 min (bands at 320 k-points) on 16 vCPUs, summing to 6.6 min.", "BoltzTraP2, band interpolation and Boltzmann transport (72 atoms, 9 bands, 435 irreducible k-points): 6 s on 4 vCPUs (AMD EPYC).", "Together these used 1.8 vCPU-hours."]}}